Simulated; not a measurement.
{"formula": "C6H2N14O4", "space_group": "P2_1/c", "property": "effective masses", "method": {"name": "r²SCAN+rVV10 without spin–orbit coupling or phonons, as the bare bands' conductivity masses, averaged over each edge's carriers at 300 K", "program": "The DFT code and BoltzTraP2 26.3.1"}, "notes": ["A carrier's mass is the harmonic mean over directions.", "The distance to the next band is the least at one k-point, among the states within 0.1 eV of the edge.", "A density-of-states mass gives the effective density of states at 300 K, and can lie under the conductivity mass where a band isn't parabolic.", "Coordinates of k are in the reciprocal axes of the conventional cell.", "The remaining notes are on the crystal's structure and ground state.", "In a crystal of molecules, the gap in r²SCAN+rVV10 was typically 35 to 45% narrower than by G₀W₀ in our tests."], "structure": {"cell": {"a": 5.019, "b": 9.704, "c": 12.215, "beta": 102.49}, "sites": [["C", "4e", -0.0063, 0.049, 0.4582], ["C", "4e", 0.1804, 0.6515, 0.0158], ["C", "4e", 0.2082, 0.0578, 0.2902], ["H", "4e", 0.4241, 0.6314, 0.3662], ["O", "4e", 0.1347, 0.6907, 0.6452], ["O", "4e", 0.4242, 0.6481, 0.5399], ["N", "4e", 0.0219, 0.1053, 0.2025], ["N", "4e", 0.1523, 0.4983, 0.8881], ["N", "4e", 0.163, 0.1414, 0.1282], ["N", "4e", 0.2528, 0.7198, 0.5705], ["N", "4e", 0.2687, 0.62, 0.9246], ["N", "4e", 0.419, 0.114, 0.1733], ["N", "4e", 0.4608, 0.0616, 0.2745]], "relaxed_in": "r²SCAN+rVV10", "starting_structure": "a measured one from the Crystallography Open Database"}, "values": {"electron_mass_mₑ": 8.3, "electron_masses_by_direction_mₑ": {"at 2° from a": 4.3, "along b": 13, "at 2° from the normal to the ab plane": 21}, "electron_density_of_states_mass_mₑ": 6.9, "effective_density_of_conduction_states_at_300_K_per_cm3": 4.5e+20, "conduction_bottom_at": "zone-boundary point k = (0.5, 0, 0)", "distance_to_the_next_conduction_band_eV": 0.0, "hole_mass_mₑ": 4.2, "hole_masses_by_direction_mₑ": {"at 7° from c": 3.4, "at 7° from the normal to the bc plane": 4.3, "along b": 5.2}, "hole_density_of_states_mass_mₑ": 3.4, "effective_density_of_valence_states_at_300_K_per_cm3": 1.6e+20, "valence_top_at": "Γ", "distance_to_the_next_valence_band_eV": 0.0}, "ground_state": {"method": "r²SCAN+rVV10", "program": "dft", "energy_above_hull_meV_per_atom": 616, "magnetic_order": "none"}, "notes_on_the_results": {"on_the_method": {"known_error": "We have no test on crystals of molecules or on bands as narrow as its electrons' and holes', whose masses depend strongly on the functional, and whose real carriers often hop as small polarons."}}, "run_times": {"this_property": ["r²SCAN+rVV10 single point with band energies, 5 runs (52 atoms, 20 k-points): from 20 s (bands at 191 k-points) to 60 s (bands at 53 k-points) on 16 vCPUs, summing to 3.1 min.", "BoltzTraP2, band interpolation and Boltzmann transport (52 atoms, 6 bands, 237 irreducible k-points): 4 s on 4 vCPUs (AMD EPYC).", "Together these used 50 vCPU-minutes."]}}